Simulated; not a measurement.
{"formula": "KC4N3", "space_group": "P-1", "property": "band gap under pressure", "method": {"name": "r²SCAN, from cells of slightly less and more volume with the shape and atoms relaxed, at 0 K", "program": "dft", "known_error": "In our tests of r²SCAN on nine mostly stiff crystals without moments, the gap's dE/d ln V was on average 1.0 eV from the measured one and its dE/dP 7 meV per GPa, though a soft crystal's error per GPa can be many times that."}, "notes": ["The remaining notes are on the crystal's structure and ground state.", "The gap in r²SCAN is typically 20 to 30% too narrow, by our tests."], "caution": "Some of these results are doubtful; see the notes after them.", "values": {"gap_slope_with_pressure_meV_per_GPa": null, "gap_slope_with_log_volume_eV": null, "least_direct_gap_slope_with_log_volume_eV": 0.01, "hydrostatic_bulk_modulus_GPa": 9.9}, "structure": {"cell": {"a": 3.851, "b": 8.705, "c": 8.831, "alpha": 75.38, "beta": 87.81, "gamma": 90.58}, "sites": [["K", "2i", 0.2149, 0.3269, 0.1996], ["C", "2i", 0.342, 0.0324, 0.8003], ["C", "2i", 0.3347, 0.3114, 0.8032], ["C", "2i", 0.4218, 0.1921, 0.7295], ["C", "2i", 0.4249, 0.7661, 0.4218], ["N", "2i", 0.2786, 0.8985, 0.8546], ["N", "2i", 0.2639, 0.4139, 0.8611], ["N", "2i", 0.2972, 0.7316, 0.5476]], "relaxed_in": "r²SCAN", "starting_structure": "a calculated one from the Materials Project"}, "ground_state": {"method": "r²SCAN", "program": "dft", "energy_above_hull_meV_per_atom": 278, "band_gap_eV": 4.18, "magnetic_order": "none"}, "notes_on_the_results": {"notes": ["With 2% less and more volume (steps of 0.02 in ln V), and the shape and atoms relaxed, the pressure changes by +0.22 and −0.18 GPa, which is a bulk modulus of 9.9 GPa. Each 1% of volume changes a by 0.40%, b by 0.10% and c by 0.49%, and the angles too.", "The r²SCAN gap changes by −16 meV when squeezed and by −10 meV when stretched. Those make no single slope, as the bottom of the conduction bands moves to another k-point when squeezed. The squeezed side alone gives a dE/d ln V of 0.82 eV and the stretched side −0.50, and neither counts as a result.", "The least direct gap changes by −2 meV when squeezed and by −2 meV when stretched, so its dE/d ln V is 0.01 eV and its dE/dP is −0.6 meV per GPa. The two sides differ, so that slope is rough.", "A slope of under 1 eV in the volume is within the method's error, so even its sign is unsure."]}, "run_times": {"this_property": ["r²SCAN relaxation in a fixed cell, 11 runs (16 atoms, 160 k-points): from 13 s (4 steps) to 51 s (6 steps) on 16 vCPUs, summing to 4.8 min.", "r²SCAN single point with band energies, 3 runs (16 atoms, 48 k-points): from 8 s to 15 s (both of those: bands at 88 k-points) on 16 vCPUs (Intel Xeon), summing to 37 s.", "Together these used 86 vCPU-minutes."]}}